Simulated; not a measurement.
{"formula": "SrCuO2", "space_group": "Cmcm", "property": "core-level shift in X-ray photoemission", "of": {"line": "Cu 2p", "reference": "copper, in space group 225"}, "method": {"name": "r²SCAN without spin–orbit coupling, with a core electron lifted to the lowest empty level on one atom in a supercell of 64 atoms, and the valence electrons relaxed (ΔSCF). Our own script subtracts the reference crystal's result", "program": "VASP 6.6.1, with our DFT code and pydefect 0.10.1 for a charged supercell's images", "known_error": "Our only tests on magnets were ten lines of Fe, Co, Ni, NiO, Co₃Sn₂S₂, CuBi₂O₄ and VN (to which r²SCAN gives moments), of which divalent Cu's lay 1.9 eV below the measured one with the electron lifted as here, and the others from 0.7 below to 0.4 above, while in ionic oxides without moments most lines were about 1 eV too high."}, "notes": ["Counted from the valence band's top, as the known error's measurements of such crystals are too, a shift tells as much of that top as of the atom's charge. Counted from the Fermi level, as most spectra are, the line would lie higher by up to that top's real distance from the conduction band. The top is r²SCAN's, whose error differs between kinds of state, so a small shift between two crystals with unlike tops may be the functional's.", "A positive shift is a higher binding energy than the reference's. The initial-state part is from the level's depth in the ground state, and the screening part is positive where the hole is screened less well than in the reference. Satellites, vibrations and surfaces are left out.", "The reference was calculated at its measured structure.", "The remaining notes are on the crystal's structure and ground state.", "r²SCAN can choose the wrong magnetic order, or give one to a crystal that really has none."], "caution": "Some of these results are doubtful; see the notes after them.", "values": {"binding_energy_from_the_valence_band_top_eV": 931.77, "binding_energy_shift_eV": -0.93, "initial_state_part_eV": 0.05, "screening_part_eV": -0.98, "counted_from": "the valence band's top", "reference_counted_from": "the Fermi level"}, "structure": {"cell": {"a": 3.591, "b": 16.225, "c": 3.913}, "sites": [["Sr", "4c", 0, 0.168, 0.25], ["Cu", "4c", 0, 0.4385, 0.25], ["O", "4c", 0, 0.3211, 0.25], ["O", "4c", 0, 0.5554, 0.25]], "relaxed_in": "r²SCAN", "starting_structure": "a calculated one from the Materials Project"}, "ground_state": {"method": "r²SCAN", "program": "our DFT code", "energy_above_hull_meV_per_atom": 0, "magnetic_order": "antiferromagnetic"}, "notes_on_the_results": {"notes": ["Divalent Cu's line probably comes out about 2 eV too low, so even the shift's sign may be wrong.", "The spins were started in the crystal's antiferromagnetic order. The reference, copper, is calculated with no moments allowed, so any shift includes what the moments themselves do. The calculated moment on Cu, if it is real, would split the line into a multiplet. That is left out, since the level is averaged over both spins, so a spectrum's tallest peak may lie elsewhere. The hole changes its atom's valence moment from 0.5 to 0.0 μB. A real line then has satellites, and this is the energy of its best screened part.", "In r²SCAN, whose gaps are usually too narrow, the hole pulls an empty level down to the valence band, and electrons fall into it. That makes the energy less sure than usual. With the core electron taken out, the supercell's charge then spreads through that band, and a point charge's correction for its periodic images doesn't apply. So the energy is a neutral supercell's, in which the core electron stays, and which has no such correction. That stands for photoemission with the lowered level filled, since taking an electron from the valence band's top, far from the hole, costs nothing on this scale. If a real hole pulls such a level down too, its line has satellites, and this is the energy of its best screened part.", "The level's depth is from the crystal's own cell, and the screening part from two runs of the supercell with the same settings, with the hole and without. There the hole's atom is a species of its own, and the others may have softer PAW files. The neutral supercell was run beside a charged one, and is taken since its energy is lower than that one's with the correction. Its valence band's top is placed by a further run of the crystal's own cell, with the other atoms' PAW files.", "The remaining notes are on the crystal's structure and ground state.", "Without a U, the gap in r²SCAN of a compound with moments on an open d shell can be several times too narrow."]}, "run_times": {"this_property": ["Our DFT code, PBEsol+U DFPT permittivity and Born charges with their ground state (16 atoms, 168 k-points, 800-point k-mesh for the field's response in a reduced basis, spin-polarised): 15 min on 32 vCPUs (Intel Xeon).", "pydefect, image-charge correction: 2 s on 4 vCPUs (AMD EPYC).", "Its runs, timed or not, include those on its reference."]}}